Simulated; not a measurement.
{"formula": "Rb3Pb2CoF9", "space_group": "P-3m1", "property": "relaxed structure and formation energy", "method": {"name": "r²SCAN+U (U = 2.3 eV on Co)", "program": "dft", "known_error": "On oxides and halides with a U in our tests, it missed measured formation enthalpies by 0.03 eV per atom and volumes by 1% on average. Its competing phases and elements may have used any of our builds. Put on one zero, their energies agreed within 0.13 meV per atom in nine of ten, but about one magnetic run in fifty ended in another state."}, "notes": ["A learned potential took the relaxation's first steps, and DFT finished it. No distortion of lower symmetry was looked for, except any that an order of spins or orbitals brings, so the crystal may be unstable against one.", "The values with spin–orbit coupling rest on a further run, with no atom moved and the spins started along c. All the others leave it out. In our tests on four compounds of Pb, formation energies lay 0.12 eV per atom below measured enthalpies on average without the coupling, and 0.03 below with it.", "The hull is built from a list of measured and predicted phases of these elements, in the same method. Most of those were relaxed by a learned potential and then loosely by DFT, which in a few left the potential's cell as it was.", "The energies of the metals with a U, and of O₂, F₂ and Cl₂, each have a shift that is fitted to measured formation enthalpies.", "In our tests on fluorides of Cr and Co, the method favoured the metal's higher valence by about 0.2 eV per metal atom, which bears on the energy above the hull.", "A label such as Rb1 counts that element's sites, in the structure's order.", "The formation energy is relative to bcc Rb, fcc Pb, Co's fitted energy and F₂'s fitted energy.", "Our list of phases has no other structure of this formula, so none was compared.", "Its gap is called direct or indirect in the zone of the magnetic cell, which is twice as large as the crystal's primitive cell and folds its bands.", "In our tests on five chlorides and bromides, the gap in r²SCAN with a U was up to 1.5 eV too narrow. We have tested no fluoride, whose gap may be several eV too narrow.", "With spin–orbit coupling a gap in r²SCAN+U is usually too narrow, so it needn't be nearer the real one than the gap without.", "r²SCAN+U can choose the wrong magnetic order, or give one to a crystal that really has none."], "caution": "Some of these results are doubtful; see the notes after them.", "values": {"formation_energy_eV_per_atom": -2.664, "energy_above_hull_meV_per_atom": 44, "band_gap_eV": 3.93, "gap_is_direct": false, "least_direct_gap_eV": 3.95, "density_g_per_cm3": 5.28, "volume_Å3_per_atom": 18.88, "magnetic_order": "antiferromagnetic", "kind_of_order_is_decided_in_this_method": false, "net_moment_μB_per_formula_unit": 0.0, "formation_energy_with_spin_orbit_eV_per_atom": -2.616, "band_gap_with_spin_orbit_eV": 3.3, "dimensions_of_bonding": 3, "is_polar": false, "nearest_neighbours_Å": {"Co–F": 2.04, "Pb–F": 2.38, "Rb–F": 3.17}, "neighbours": {"Rb1": "12 F (6 at 3.22 and 6 at 3.24 Å) [RbF₁₂ cuboctahedron]", "Rb2": "12 F (3 at 3.17, 6 at 3.22 and 3 at 3.27 Å) [RbF₁₂ cuboctahedron]", "Pb": "6 F (3 at 2.38 and 3 at 2.42 Å) [PbF₆ octahedron, angles 85 to 94°]", "Co": "6 F at 2.04 Å [CoF₆ octahedron]", "F1": "2 Pb at 2.38 Å (180° apart) and 4 Rb (2 at 3.22 and 2 at 3.27 Å)", "F2": "1 Co at 2.04 Å, 1 Pb at 2.42 Å (Co–F–Pb 177°) and 4 Rb (1 at 3.17, 2 at 3.22 and 1 at 3.24 Å)"}, "shortest_distances_of_other_pairs_Å": {"Rb–Pb": 3.73, "Rb–Co": 3.92}, "lowest_mixture_of_other_formulas": [{"formula": "Rb2CoF4", "space_group": "I4/mmm", "share_of_atoms": 0.467, "formation_energy_eV_per_atom": -2.758, "structure_is_from": "the Materials Project"}, {"formula": "RbPbF3", "space_group": "Pnma", "share_of_atoms": 0.333, "formation_energy_eV_per_atom": -2.719, "structure_is_by_analogy": true}, {"formula": "PbF2", "space_group": "Fm-3m", "share_of_atoms": 0.2, "formation_energy_eV_per_atom": -2.571, "structure_is_from": "the Materials Project"}], "energy_above_that_mixture_meV_per_atom": 44}, "structure": {"cell": {"a": 6.434, "c": 7.897}, "sites": [["Rb", "1a", 0, 0, 0], ["Rb", "2d", "1/3", "2/3", 0.3406], ["Pb", "2d", "1/3", "2/3", 0.8124], ["Co", "1b", 0, 0, 0.5], ["F", "3e", 0.5, 0, 0], ["F", "6i", 0.1503, 0.8497, 0.6482]], "relaxed_in": "r²SCAN+U (U = 2.3 eV on Co)", "before_relaxation": {"source": "a calculated one from the Alexandria database", "space_group": "P-3m1", "cell": {"a": 6.517, "c": 8.011}, "sites": [["Rb", "1a", 0, 0, 0], ["Rb", "2d", "1/3", "2/3", 0.3402], ["Pb", "2d", "1/3", "2/3", 0.8131], ["Co", "1b", 0, 0, 0.5], ["F", "3e", 0.5, 0, 0], ["F", "6i", 0.1506, 0.8494, 0.6481]]}}, "notes_on_the_results": {"notes": ["The lowest orders that were compared lie within 1 meV per magnetic atom of each other, so in this method the crystal would order only below about 10 K, if at all, unless other pairs of spins couple more strongly.", "Through its 6 F, Pb shares corners with 3 Pb (Pb–F–Pb 180°) and 3 Co. Through its 6 F, Co shares corners with 6 Pb. That count leaves out Rb.", "The magnetic order is undecided, since the lowest states are too close to rank with confidence.", "Occupations of the d shells' natural orbitals, out of 1 for each spin, with U = 2.3 eV on Co: Co, majority 1.00 × 3, 0.99 × 2 and minority 1.00 × 2, 0.09 × 2, 0.03.", "The electrons with a U may settle in several states, and this is the lowest that a search found in this cell.", "Its band edges weren't searched for again with spin–orbit coupling, so its gap with that may be too wide."]}, "run_times": {"relaxation_and_ground_state": ["The learned potential PET-OMat, first guess at the structure, which DFT may not use (15 atoms): 11 s on 4 vCPUs (AMD EPYC).", "r²SCAN+U single point, 11 runs: from 9 s (15 atoms, 18 k-points, light settings) to 40 s (15 atoms, 144 k-points, spin-polarised) on 4 vCPUs (Intel Xeon), summing to 3.8 min.", "r²SCAN+U single point, 3 runs (30 atoms, spin-polarised): from 14 s (18 k-points, light settings) to 48 s (72 k-points) on 16 vCPUs (Intel Xeon), summing to 79 s.", "r²SCAN+U search for the lowest filling of the orbitals, 2 runs (spin-polarised, light settings): 52 s (15 atoms, 18 k-points) and 66 s (30 atoms, 8 k-points) on 4 vCPUs (Intel Xeon).", "r²SCAN+U relaxation (15 atoms, 36 k-points, spin-polarised, 5 steps): 13 s on 16 vCPUs (Intel Xeon).", "r²SCAN+U single point with band energies, 4 runs (30 atoms, spin-polarised): from 25 s (12 k-points, bands at 13 k-points) to 63 s (72 k-points, bands at 53 k-points) on 16 vCPUs (Intel Xeon), summing to 2.6 min.", "r²SCAN+U+SOC single point with band energies (30 atoms, 12 k-points, bands at 13 k-points): 63 s on 16 vCPUs (Intel Xeon).", "Together these used 1.8 vCPU-hours."]}}